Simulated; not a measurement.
{"formula": "Tl3UNp3S8", "space_group": "R-3m", "property": "electric field gradients and quadrupole couplings", "method": {"name": "r²SCAN+rVV10", "program": "dft", "known_error": "These runs use the DFT code's usual PAW data, as the ground state did."}, "notes": ["The gradients are for atoms at rest. Vzz is the tensor's principal value of largest size. A coupling is the size of eQVzz/h, for the isotope's tabulated quadrupole moment Q (Stone, IAEA, INDC(NDS)-0833, 2021). A site's number counts its element's sites in the structure's order.", "Spin–orbit coupling is left out, which can move the gradients at and beside Tl, U and Np. In our tests it moved some heavy elements' by next to nothing, and Bi's in Bi₂Se₃ by over half.", "We haven't compared a gradient at Tl with measurement, so the known error doesn't cover it.", "The gradients are those of the magnetic state, whose order, uneven filling of the orbitals or slight distortion can give a site a gradient or an asymmetry that the structure's symmetry forbids. Where it makes a site's atoms differ, the largest is given. An NQR line leaves out the hyperfine field of that order, which would split it.", "The remaining notes are on the crystal's structure and ground state.", "A partly filled 5f shell has several states in r²SCAN, and a calculation can end in one that is up to 0.1 eV per atom above the lowest, with another gap and another ranking of the magnetic orders.", "The ground state's moments on uranium and neptunium are the spins alone, without the orbital moments that spin–orbit coupling brings. The real moments on uranium and neptunium, and their order, may be quite different, or they may vanish.", "r²SCAN puts the filled 5f levels of uranium and neptunium too high and the empty ones too low, which can close a gap, and then makes its magnetic order unreliable.", "r²SCAN+rVV10 can give a metal moments that are too large, or that the real one lacks, and can choose the wrong order."], "caution": "Some of these results are doubtful; see the notes after them.", "structure": {"cell": {"a": 8.168, "c": 22.215}, "sites": [["Tl", "9d", 0.5, 0, 0.5], ["U", "3a", 0, 0, 0], ["Np", "9e", 0.5, 0, 0], ["S", "6c", 0, 0, 0.2659], ["S", "18h", 0.1631, 0.8369, 0.066]], "relaxed_in": "r²SCAN+rVV10", "starting_structure": "a calculated one from the Alexandria database"}, "values": {"sites": {"Tl": {"Vzz_1e21_V_per_m2": -6.12, "asymmetry": 0.13}, "U": {"Vzz_1e21_V_per_m2": null}, "Np": {"Vzz_1e21_V_per_m2": null}, "S1": {"Vzz_1e21_V_per_m2": 2.05, "asymmetry": 0.0, "Vzz_axis": "along c", "isotope": "33S", "quadrupole_coupling_size_MHz": 3.44, "highest_NQR_line_MHz": 1.72}, "S2": {"Vzz_1e21_V_per_m2": 2.03, "asymmetry": 0.79, "Vzz_axis": "at 85° to its shortest bond (to U)", "isotope": "33S", "quadrupole_coupling_size_MHz": 3.41, "highest_NQR_line_MHz": 1.87}}}, "ground_state": {"method": "r²SCAN+rVV10", "program": "dft", "energy_above_hull_meV_per_atom": 51, "magnetic_order": "ferromagnetic", "kind_of_order_is_decided_in_this_method": false}, "notes_on_the_results": {"notes": ["In 10²¹ V/m², Vzz comes out as +23.5 (asymmetry 0.00) at U and +19.7 (asymmetry 0.20) at Np. That isn't given as a value, since the f shell may be partly filled, and this calculation can't be relied on for which of its orbitals are filled.", "At Tl, a coarser mesh of k-points may change the gradient by up to a quarter, or by 0.04 × 10²¹ V/m² where it is small.", "The remaining notes are on the crystal's structure and ground state.", "The magnetic order is undecided, since the runs disagree on how the lowest states rank."]}, "run_times": {"this_property": ["r²SCAN+rVV10 single point with electric field gradients, 3 runs (15 atoms, 448 k-points, spin-polarised): 50 s to 2.9 min each on 16 vCPUs (Intel Xeon), summing to 5.9 min.", "r²SCAN+rVV10 search for the lowest filling of the orbitals with electric field gradients (15 atoms, 448 k-points, spin-polarised): 33 min on 16 vCPUs (Intel Xeon).", "r²SCAN+rVV10 single point with electric field gradients on a coarser k-mesh as a check, 3 runs (15 atoms, 6×6×6 k-mesh, spin-polarised): 3.1 to 4.1 min each on 4 vCPUs (Intel Xeon), summing to 10 min.", "r²SCAN+rVV10 search for the lowest filling of the orbitals with electric field gradients on a coarser k-mesh as a check (15 atoms, 6×6×6 k-mesh, spin-polarised): 72 min on 4 vCPUs (Intel Xeon).", "Together these used 16 vCPU-hours."]}}